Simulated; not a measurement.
{"formula": "Hf2Se3S3", "space_group": "Pm", "property": "effective masses", "method": {"name": "r²SCAN+rVV10 without spin–orbit coupling or phonons, as the bare bands' conductivity masses, averaged over each edge's carriers at 300 K", "program": "The DFT code and BoltzTraP2 26.3.1", "known_error": "In our tests against HSE06 with spin–orbit coupling, r²SCAN's mean masses were 8% off for the electrons of 12 semiconductors and 13% off for the holes of nine, which were mostly too light."}, "notes": ["The layers lie in the ab plane.", "A carrier's mass is the harmonic mean over directions.", "The distance to the next band is the least at one k-point, among the states within 0.1 eV of the edge.", "Coordinates of k are in the reciprocal axes of the conventional cell."], "caution": "Some of these results are doubtful; see the notes after them.", "structure": {"cell": {"a": 5.304, "b": 3.669, "c": 9.308, "beta": 97.9}, "sites": [["Hf", "1a", 0, 0, 0], ["Hf", "1b", 0.425, 0.5, 0.6785], ["Se", "1a", 0.1709, 0, 0.4957], ["Se", "1a", 0.4748, 0, 0.8953], ["Se", "1b", 0.9495, 0.5, 0.7838], ["S", "1a", 0.5958, 0, 0.5216], ["S", "1b", 0.238, 0.5, 0.1625], ["S", "1b", 0.8454, 0.5, 0.1655]], "relaxed_in": "r²SCAN+rVV10", "starting_structure": "a calculated one from the Materials Project"}, "values": {"electron_mass_mₑ": 0.51, "electron_masses_by_direction_mₑ": {"at 2° from a": 0.19, "along b": 3.8, "at 2° from the normal to the ab plane": 5.4}, "electron_mass_within_layers_mₑ": 0.35, "electron_density_of_states_mass_mₑ": 1.4, "effective_density_of_conduction_states_at_300_K_per_cm3": 4.4e+19, "conduction_bottom_at": "zone-boundary point k = (0.5, 0, −0.5)", "distance_to_the_next_conduction_band_eV": 0.36, "hole_mass_mₑ": 0.5, "hole_masses_by_direction_mₑ": {"along b": 0.19, "at 13° from a": 2.1, "at 13° from the normal to the ab plane": 5.1}, "hole_mass_within_layers_mₑ": 0.35, "hole_density_of_states_mass_mₑ": 1.2, "effective_density_of_valence_states_at_300_K_per_cm3": 3.2e+19, "valence_top_at": "Γ", "distance_to_the_next_valence_band_eV": 0.21}, "ground_state": {"method": "r²SCAN+rVV10", "program": "dft", "energy_above_hull_meV_per_atom": 63, "magnetic_order": "none"}, "notes_on_the_results": {"notes": ["HSE06 puts the conduction bottom at zone-boundary point k = (0, 0, 0.5), so the electrons' masses may differ from these.", "The remaining notes are on the crystal's structure and ground state.", "At its size, the gap in r²SCAN+rVV10 is typically 20 to 40% too narrow, by our tests, and can be under half the real one."]}, "run_times": {"this_property": ["r²SCAN+rVV10 single point with band energies, 5 runs (8 atoms, 126 k-points): from 16 s (bands at 90 k-points) to 17 s (bands at 320 k-points) on 16 vCPUs, summing to 83 s.", "BoltzTraP2, band interpolation and Boltzmann transport (8 atoms, 4 bands, 609 irreducible k-points): 7 s on 4 vCPUs (Intel Xeon).", "Together these used 23 vCPU-minutes."]}}